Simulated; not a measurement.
{"formula": "CuIr2S4", "space_group": "Fd-3m", "property": "electric field gradients and quadrupole couplings", "method": {"name": "r²SCAN", "program": "dft", "known_error": "These runs use's own PAW data, which differ from the ground state's."}, "notes": ["The gradients are for atoms at rest. Vzz is the tensor's principal value of largest size. A coupling is the size of eQVzz/h, for the isotope's tabulated quadrupole moment Q (Stone, IAEA, INDC(NDS)-0833, 2021).", "Spin–orbit coupling is left out, which can move the gradients at and beside Ir. In our tests it moved some heavy elements' by next to nothing, and Bi's in Bi₂Se₃ by over half."], "caution": "Some of these results are doubtful; see the notes after them.", "structure": {"origin_choice": 2, "cell": {"a": 9.855}, "sites": [["Cu", "8a", 0.125, 0.125, 0.125], ["Ir", "16d", 0.5, 0.5, 0.5], ["S", "32e", 0.2599, 0.2599, 0.2599]], "relaxed_in": "r²SCAN", "starting_structure": "a measured one from the Crystallography Open Database"}, "values": {"sites": {"Cu": {"Vzz_1e21_V_per_m2": 0.0}, "Ir": {"Vzz_1e21_V_per_m2": -11.2, "asymmetry": 0.0, "Vzz_axis": "along ⟨111⟩", "isotope": "191Ir", "quadrupole_coupling_size_MHz": 221, "highest_NQR_line_MHz": 110}, "S": {"Vzz_1e21_V_per_m2": -2.23, "asymmetry": 0.0, "isotope": "33S", "quadrupole_coupling_size_MHz": 3.74, "highest_NQR_line_MHz": 1.87}}}, "ground_state": {"method": "r²SCAN", "program": "dft", "energy_above_hull_meV_per_atom": 0, "magnetic_order": "none"}, "notes_on_the_results": {"notes": ["Among the atoms of Ir, Vzz lies along 4 different directions.", "By Löwdin's projections in the DFT code, Ir's d orbitals hold 7.81 electrons, and dxy + dx²−y² − (dxz + dyz)/2 − dz² is −0.12, with z along the axis of Vzz. These counts move charge from anions to cations, so they compare only between sites with like neighbours, and to about 0.03 electron. A positive imbalance makes Vzz more positive, but uneven p orbitals, which aren't counted, often outweigh it.", "The gradient at Ir is less sure than the known error says.", "At S, a coarser mesh of k-points may change the gradient by up to a quarter, or by 0.04 × 10²¹ V/m² where it is small."]}, "run_times": {"this_property": ["r²SCAN single point with electric field gradients (14 atoms, 9×9×9 k-mesh): 12 s on 4 vCPUs (Intel Xeon).", "r²SCAN single point with electric field gradients on a coarser k-mesh as a check (14 atoms, 7×7×7 k-mesh): 29 s on 4 vCPUs (Intel Xeon).", "r²SCAN single point (14 atoms, 7×7×7 k-mesh): 14 s on 4 vCPUs (AMD EPYC).", "Together these used 3.7 vCPU-minutes."]}}